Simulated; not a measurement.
{"formula": "Pd2RhO4", "space_group": "C2/m", "property": "magnetocrystalline anisotropy and orbital moments", "method": {"name": "r²SCAN with spin–orbit coupling, by second variation with a local stand-in for r²SCAN's exchange–correlation kernel in the spins' response", "program": "dft", "known_error": "On 20 ferromagnetic metals in our tests, given their measured structures and orders, it had the measured easy direction for 15 and the anisotropy constant within a factor of two for 10, but another order can reverse its sign."}, "notes": ["These values belong to the calculated collinear order, which may well not be the real one, and another order would have others.", "The finest k-mesh has 4,608 points, with 55 empty bands and a smearing of 0.1 eV.", "An element's sites are numbered as they come in the structure.", "The remaining notes are on the crystal's structure and ground state.", "Without a U, r²SCAN can turn an insulating oxide or halide with moments into a metal.", "r²SCAN can give a metal moments that are too large, or that the real one lacks, and can choose the wrong order."], "caution": "The crystal's structure or ground state is in some doubt; see the notes after the results.", "structure": {"cell": {"a": 12.13, "b": 3.12, "c": 4.374, "beta": 109.97}, "sites": [["Pd", "4i", 0.2945, 0, 0.3422], ["Rh", "2a", 0, 0, 0], ["O", "4i", 0.153, 0, 0.9294], ["O", "4i", 0.4427, 0, 0.7086]], "relaxed_in": "r²SCAN", "starting_structure": "a calculated one from the Alexandria database"}, "values": {"anisotropy_constant_MJ_per_m3": null}, "ground_state": {"method": "r²SCAN", "program": "dft", "energy_above_hull_meV_per_atom": 109, "magnetic_order": "ferromagnetic", "kind_of_order_is_decided_in_this_method": false}, "notes_on_the_results": {"notes": ["None of the figures below is given as a value, since it is an oxide or a halide that comes out as a metal, which is often false and then spoils the anisotropy.", "Spin–orbit coupling is added to the collinear state by second variation. In r²SCAN the spin moments within atomic spheres are Rh 0.36, O1 0.04, O2 0.18 μB. The net spin moment gives μ₀M = 0.14 T.", "The easiest direction comes out as [1 0 0.79]. Spins along b cost 0.73 meV per magnetic atom more, and along [0.02 0 1], the hardest, 0.91. The barrier between the first two is K = 1.51 MJ/m³, to within about 0.13 from the k-points and their smearing.", "Orbital moments within atomic spheres, in second variation, with the spins along [1 0 0.79] and then along b, and positive where parallel to the atom's spin: Pd 0.003 and 0.004; Rh 0.065 and 0.042; O1 0.002 and 0.000; O2 0.005 and 0.009 μB.", "The remaining notes are on the crystal's structure and ground state.", "The magnetic order is undecided, since the lowest states are too close to rank with confidence.", "The ground state leaves out spin–orbit coupling, which is strong on Rh, and can change or remove the moments, and with them the order and any gap."]}, "run_times": {"this_property": ["r²SCAN single point with force-theorem magnetic anisotropy, 2 runs (7 atoms, 576 k-points, spin-polarised): 43 s and 1.8 min (4,608-point k-mesh for the non-self-consistent bands) on 16 vCPUs (Intel Xeon).", "pymatgen, Ewald sums of magnetic dipoles: 1 s on 4 vCPUs (AMD EPYC).", "Together these used 40 vCPU-minutes."]}}